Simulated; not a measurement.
{"formula": "CaMg14TiO16", "space_group": "Pmmm", "property": "altermagnetism and spin splitting", "method": {"name": "r²SCAN+U (U = 1.4 eV on Ti)", "program": "dft", "known_error": "Its classing of a given order agreed with a second analysis for all 137 antiferromagnets in our tests, so it is as sure as the calculated order and structure."}, "notes": ["The remaining notes are on the crystal's structure and ground state.", "In our tests on oxides, the gap in r²SCAN with a U missed measured ones by 0.5 eV on average, and was about as often too wide as too narrow.", "r²SCAN+U can choose the wrong magnetic order, or give one to a crystal that really has none."], "caution": "The crystal's structure or ground state is in some doubt; see the notes after the results.", "structure": {"cell": {"a": 4.278, "b": 8.544, "c": 8.547}, "sites": [["Ca", "1a", 0, 0, 0], ["Mg", "1e", 0, 0.5, 0], ["Mg", "1g", 0, 0.5, 0.5], ["Mg", "2o", 0.5, 0.2568, 0], ["Mg", "2p", 0.5, 0.253, 0.5], ["Mg", "2s", 0.5, 0, 0.2515], ["Mg", "2t", 0.5, 0.5, 0.2508], ["Mg", "4u", 0, 0.255, 0.2532], ["Ti", "1c", 0, 0, 0.5], ["O", "1b", 0.5, 0, 0], ["O", "1d", 0.5, 0, 0.5], ["O", "1f", 0.5, 0.5, 0], ["O", "1h", 0.5, 0.5, 0.5], ["O", "2m", 0, 0.2642, 0], ["O", "2n", 0, 0.2622, 0.5], ["O", "2q", 0, 0, 0.2573], ["O", "2r", 0, 0.5, 0.2508], ["O", "4v", 0.5, 0.2494, 0.2501]], "relaxed_in": "r²SCAN+U (U = 1.4 eV on Ti)", "starting_structure": "a calculated one from the Alexandria database"}, "values": {"is_altermagnet": false, "largest_spin_moment_within_a_sphere_μB": 1.27}, "ground_state": {"method": "r²SCAN+U", "program": "dft", "energy_above_hull_meV_per_atom": 70, "magnetic_order": "antiferromagnetic"}, "notes_on_the_results": {"notes": ["In the calculated order, spins are opposed in all of the Ti–Ti pairs at 4.28 Å. The real crystal's pattern can be another.", "It isn't an altermagnet, since a translation takes one spin's atoms to the other's, which makes the two spins' bands the same at every k-point. None of the orders that were searched is one.", "The remaining notes are on the crystal's structure and ground state.", "The lowest calculated mixture of competing phases rests on the fitted energy of Ti, with which that metal's compounds are usually off by 0.1 eV for each of its atoms, and seldom by over 0.3. Alloys and other metal-rich compounds of Ti are left out in r²SCAN+U, and one of them might lower the mixture."]}}